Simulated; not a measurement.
{"formula": "LiCaGdSe3", "space_group": "C2/m", "property": "refractive index and optical absorption", "method": {"name": "r²SCAN by independent particles, moved to HSE06's gap, without excitons, local fields, phonons or spin–orbit coupling", "program": "dft", "known_error": "We have no test on magnets, and in our tests on 54 other crystals with direct gaps over 1.2 eV, it missed the refractive index measured below the gap by 3% on average."}, "notes": ["In a magnet one shift for all transitions is crude, and those within an ion's own shell, which colour many such crystals, are missing. r²SCAN misplaces the f levels of Gd, so the transitions from or to them are unreliable.", "The onsets share the error of HSE06's gap. In our tests on 150 semiconductors to which it gave 1 to 4 eV, HSE06 missed the measured gap by 0.3 eV on average, and was up to about 1 eV too narrow in ionic ones.", "The remaining notes are on the crystal's structure and ground state.", "The gap in r²SCAN is typically 20 to 30% too narrow, by our tests.", "r²SCAN can choose the wrong magnetic order, or give one to a crystal that really has none."], "structure": {"cell": {"a": 17.705, "b": 4.05, "c": 8.465, "beta": 104.19}, "sites": [["Li", "4i", 0.0013, 0, 0.7002], ["Ca", "4i", 0.37, 0, 0.9356], ["Gd", "4i", 0.3338, 0, 0.4061], ["Se", "2a", 0, 0, 0], ["Se", "2d", 0, 0.5, 0.5], ["Se", "4i", 0.1662, 0, 0.3488], ["Se", "4i", 0.177, 0, 0.8335]], "relaxed_in": "r²SCAN", "starting_structure": "a calculated one from the Open Quantum Materials Database"}, "values": {"refractive_index_at_long_wavelengths": 2.45, "electronic_permittivity": 6.02, "refractive_index_at_589_nm": 2.66, "refractive_index_at_589_nm_by_polarisation": {"at 10° from c": 2.61, "at 24° from a": 2.67, "along b": 2.68}, "birefringence_at_long_wavelengths": 0.052, "birefringence_at_589_nm": 0.069, "abbe_number": null, "onset_of_direct_absorption_at_1_per_μm_eV": 2.46, "onset_above_band_gap_eV": 0.52, "onset_of_direct_absorption_at_10_per_μm_eV": 3.08, "direct_absorption_at_589_nm_per_μm": 0, "efficiency_of_an_ideal_solar_cell_0.5_μm_thick_by_direct_absorption_percent": 9.7}, "ground_state": {"method": "r²SCAN", "program": "dft", "energy_above_hull_meV_per_atom": 49, "magnetic_order": "antiferromagnetic"}, "notes_on_the_results": {"notes": ["Every transition is moved up by 0.40 eV, which makes the least direct gap 2.22 eV, as in HSE06. The band gap in HSE06 is 1.95 eV, and without phonons nothing is absorbed between the two.", "The transition across r²SCAN's least direct gap, at Γ, is forbidden or nearly so: its Kane energy 2|p|²/m is under 0.01 eV. The first transition at that point whose mean Kane energy is 1 eV or more lies 1.06 eV higher.", "Some polarisation reaches 1 per μm at 2.44 eV, and each has done so by 2.70 eV. But they don't all reach it at once until 2.88 eV.", "Up to 9 eV, the mean ε₂, smoothed by 0.1 eV, has a peak of 8.5 at 6.2 eV.", "The mean index rises by 0.2013 from 656 to 486 nm, for an Abbe number of 8.2, which doesn't count, since the crystal absorbs at or near those wavelengths.", "Sunlight (AM1.5G) offers 15.8 mA/cm² above the band gap of 1.95 eV, of which a film 500 nm thick on a mirror, with no reflection at its front, absorbs 6.5 by direct transitions. With only the radiative loss of a perfect absorber with that gap, a film's efficiency would be 9.7%."]}, "run_times": {"this_property": ["HSE06 single point with band energies (12 atoms, 30 k-points, bands at 5 k-points, spin-polarised): 1.8 min on 16 vCPUs (Intel Xeon).", "PBEsol+U single point (12 atoms, 10 k-points, spin-polarised): 14 s on 4 vCPUs (Intel Xeon).", "HSE06 single point (12 atoms, 30 k-points, spin-polarised): 57 s on 16 vCPUs (Intel Xeon).", "r²SCAN single point with independent-particle optics (12 atoms, 135 k-points, 168 bands, k·p interpolation between the k-points, spin-polarised): 2.0 min on 16 vCPUs (Intel Xeon).", "r²SCAN single point with independent-particle optics (12 atoms, 135 k-points, 1 k-point for the optics, 56 empty bands, spin-polarised): 2.1 min on 16 vCPUs (Intel Xeon).", "Together these used 1.8 vCPU-hours."]}}